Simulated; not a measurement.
{"formula": "Zr2Zn3", "space_group": "P4/mbm", "property": "plasma frequency and Fermi velocity", "method": {"name": "r²SCAN", "program": "The DFT code and BoltzTraP2 26.3.1", "known_error": "In our tests on 28 metals, its plasma frequencies missed the measured ones by 13% in the median and were mostly too high, most of all in the magnets Fe and FeSn, at 1.7 and 2.6 times the measured."}, "notes": ["BoltzTraP2 interpolated the bands from 1881 irreducible k-points. The sums over the Fermi surface are at 300 K, without spin–orbit coupling. The plasma frequency is Drude's, unscreened. All electrons are taken to have one mean free path λ, which isn't calculated. Correlations that make electrons heavier are left out."], "values": {"plasma_frequency_eV": 1.95, "rms_fermi_velocity_1e5_m_per_s": 2.97, "resistivity_times_mean_free_path_1e-16_ohm_m2": 42.4, "lowest_plasma_frequency_eV": 1.67, "highest_plasma_frequency_eV": 2.42, "resistivity_times_mean_free_path_along_best_axis_1e-16_ohm_m2": 28.8, "resistivity_times_mean_free_path_along_worst_axis_1e-16_ohm_m2": 55.5}, "structure": {"cell": {"a": 6.519, "c": 4.181}, "sites": [["Zr", "4g", 0.1708, 0.6708, 0], ["Zn", "2b", 0, 0, 0.5], ["Zn", "4h", 0.3665, 0.8665, 0.5]], "relaxed_in": "r²SCAN", "starting_structure": "a calculated one from the Alexandria database"}, "ground_state": {"method": "r²SCAN", "program": "dft", "energy_above_hull_meV_per_atom": 29, "magnetic_order": "none"}, "notes_on_the_results": {"notes": ["The plasma frequency is 1.67 eV in the ab plane and 2.42 along c, with a root mean square of 1.95. On their own k-mesh, these sums have 0.29 states per eV and atom at the Fermi level.", "The resistivity times λ is 55.5 × 10⁻¹⁶ Ω m² in the ab plane and 28.8 along c, with a harmonic mean of 42.4."]}, "run_times": {"this_property": ["r²SCAN single point with band energies (10 atoms, 250 k-points, bands at 54 k-points): 16 s on 4 vCPUs (AMD EPYC).", "r²SCAN single point with band energies, 8 runs (10 atoms, 250 k-points): from 9 s (bands at 120 k-points) to 42 s (bands at 1,881 k-points) on 16 vCPUs (AMD EPYC), summing to 2.4 min.", "BoltzTraP2, band interpolation and Boltzmann transport, 5 runs (10 atoms, 8 bands): from 4 s (54 irreducible k-points) to 37 s (1,881 irreducible k-points) on 4 vCPUs (AMD EPYC), summing to 58 s.", "Together these used 43 vCPU-minutes."]}}